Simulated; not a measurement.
{"formula": "LaAu3(CN)6·3H2O", "space_group": "P6_3/mcm", "property": "relaxed structure and formation energy", "method": {"name": "r²SCAN+rVV10", "program": "dft", "known_error": "On molecular and organic crystals with hydrogen in our tests, none with a Hubbard U, it put 14 formation energies 0.1 eV per atom below their measured enthalpies, and made volumes 5% too small, on average. Its competing phases and elements may have used any of our builds. Put on one zero, their energies agreed within 0.13 meV per atom in nine of ten, but about one magnetic run in fifty ended in another state."}, "notes": ["A learned potential took the relaxation's first steps, and DFT finished it. No distortion of lower symmetry was looked for, except any that an order of spins or orbitals brings, so the crystal may be unstable against one.", "The values with spin–orbit coupling rest on a further run, with no atom moved. All the others leave it out.", "The hull is built from a list of measured and predicted phases of these elements, in the same method. Most of those were relaxed by a learned potential and then loosely by DFT, which in a few left the potential's cell as it was.", "In our tests the cohesive energies of 22 transition metals missed by 0.4 eV per atom on average, and a compound carries its elements' errors in proportion.", "The formation energy leaves out zero-point energy, which matters with so much hydrogen.", "Our list of phases has no other structure of this formula, so none was compared.", "In our tests on compounds of Rh, Ir, Pd, Pt or Au with oxygen or a halogen, the gap in r²SCAN+rVV10 was typically 30 to 50% narrower than HSE06's, which may itself be too wide.", "With spin–orbit coupling a gap in r²SCAN+rVV10 is usually too narrow, so it needn't be nearer the real one than the gap without."], "caution": "Some of these results are doubtful; see the notes after them.", "structure": {"cell": {"a": 6.427, "c": 19.101}, "sites": [["La", "2a", 0, 0, 0.25], ["Au", "6f", 0.5, 0, 0], ["C", "12k", 0.3629, 0, 0.0927], ["O", "6g", 0.6132, 0, 0.25], ["N", "12k", 0.2809, 0, 0.1469], ["H", "12k", 0.4774, 0, 0.7092]], "relaxed_in": "r²SCAN+rVV10", "before_relaxation": {"source": "a measured one from the Crystallography Open Database", "space_group": "P6_3/mcm", "cell": {"a": 6.664, "c": 18.741}, "sites": [["La", "2a", 0, 0, 0.25], ["Au", "6f", 0.5, 0, 0], ["C", "12k", 0.357, 0, 0.0934], ["O", "6g", 0.626, 0, 0.25], ["N", "12k", 0.277, 0, 0.1474], ["H", "12k", 0.449, 0, 0.71]]}}, "values": {"formation_energy_eV_per_atom": -0.417, "energy_above_hull_meV_per_atom": 268, "cohesive_energy_eV_per_atom": 4.95, "band_gap_eV": 1.84, "gap_is_direct": true, "least_direct_gap_eV": 1.84, "density_g_per_cm3": 4.57, "volume_Å3_per_atom": 13.67, "magnetic_order": "none", "formation_energy_with_spin_orbit_eV_per_atom": -0.417, "band_gap_with_spin_orbit_eV": 1.53, "least_direct_gap_with_spin_orbit_eV": 1.53, "dimensions_of_bonding": 3, "is_polar": false, "nearest_neighbours_Å": {"O–H": 0.97, "C–N": 1.16, "Au–C": 1.98, "La–O": 2.49}, "neighbours": {"La": "3 O at 2.49 Å and 6 N at 2.67 Å [LaO₃N₆ tricapped trigonal prism]", "Au": "2 C at 1.98 Å (180° apart)", "C": "1 N at 1.16 Å and 1 Au at 1.98 Å (N–C–Au 180°)", "O": "2 H at 0.97 Å (106° apart) and 1 La at 2.49 Å", "N": "1 C at 1.16 Å and 1 La at 2.67 Å", "H": "1 O at 0.97 Å, facing 1 N at 1.96 Å (O–H···N 164°)"}, "shortest_distances_of_other_pairs_Å": {"Au–Au": 3.21}, "lowest_mixture_of_other_formulas": [{"formula": "C3H6N6", "space_group": "P2_1/c", "share_of_atoms": 0.567, "formation_energy_eV_per_atom": -0.23}, {"formula": "Au", "share_of_atoms": 0.12}, {"formula": "La2O2(CO3)", "space_group": "C2/c", "share_of_atoms": 0.107, "formation_energy_eV_per_atom": -3.093, "structure_is_from": "the Materials Project"}, {"formula": "C", "share_of_atoms": 0.1}, {"formula": "La(CO3)(OH)", "space_group": "P2_12_12_1", "share_of_atoms": 0.093, "formation_energy_eV_per_atom": -2.398, "structure_is_by_analogy": true}, {"formula": "N2", "space_group": "P4_2/mnm", "share_of_atoms": 0.013, "formation_energy_eV_per_atom": -0.047, "structure_is_from": "the Materials Project"}], "energy_above_that_mixture_meV_per_atom": 268}, "measured": ["Measured at 213 K: a = 6.664 Å and c = 18.741 Å (Colis et al., Dalton Transactions, 2005; COD 7007949). The relaxed volume is 5.2% smaller. In the measured cell, the relaxed fractional coordinates put every atom but H within 0.09 Å of its measured place, and every H within 0.19 Å. A measured place of H is often rough, above all where it was found with X-rays, which hardly see H and put it too near the atom that it is bonded to.", "Measured: volume 14.42 Å³/atom (213 K, diffraction)."], "notes_on_the_results": {"notes": ["Its volume ends 5% smaller than in the measured structure from which it began.", "The formation energy is relative to double hcp La, fcc Au, graphite, O₂ molecules, N₂ molecules and H₂ molecules.", "The relaxed crystal is itself among the listed phases, one from the Materials Project, and the Materials Project or the COD lists a sample in its space group.", "No moments survive from a start with parallel spins.", "The band gap is direct, at Γ.", "Its band edges weren't searched for again with spin–orbit coupling, so its gap with that may be too wide."]}, "run_times": {"relaxation_and_ground_state": ["The learned potential PET-MAD, first guess at the structure, which DFT may not use (50 atoms): 16 s on 4 vCPUs (AMD EPYC).", "r²SCAN+rVV10 single point, 2 runs (50 atoms): 12 s (72 k-points) and 14 s (32 k-points, spin-polarised) on 16 vCPUs (AMD EPYC).", "r²SCAN+rVV10 single point (50 atoms, 9 k-points): 17 s on 4 vCPUs (AMD EPYC).", "r²SCAN+rVV10 relaxation (50 atoms, 32 k-points, 7 steps): 28 s on 16 vCPUs (AMD EPYC).", "r²SCAN+rVV10 single point with band energies, 2 runs (50 atoms, 32 k-points): 14 s (bands at 3 k-points) and 19 s (bands at 40 k-points) on 16 vCPUs (AMD EPYC).", "r²SCAN+rVV10+SOC single point with band energies (50 atoms, 9 k-points, bands at 6 k-points): 20 s on 16 vCPUs (AMD EPYC).", "Together these used 31 vCPU-minutes."]}}